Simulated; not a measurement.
{"formula": "In6TeO12", "space_group": "R-3", "property": "surface energy and band edges", "of": {"face": "(0 0 0 1)", "termination": "3 O, with 3 O at 0.48 Å and 3 In at 0.85 Å beneath it as cut"}, "method": {"name": "r²SCAN on a slab, with HSE06 for the band edges that are marked so", "program": "dft", "known_error": "In our tests on ten faces, ionisation energies were on average 0.4 eV off in HSE06 and 0.8 in r²SCAN, and up to 1.1 and 1.7 too low (MgO), and seven faces' affinities 0.3 and 0.4 eV off on average, and up to 0.9 and 1.2; the surface energy is untested."}, "notes": ["The band edges are the crystal's own, and leave out the face's states in the gap.", "The cut breaks 15.4 In–O (2.24 to 2.25 Å) bonds per nm², for the two new faces together.", "The slab is bare and stoichiometric. A learned potential (PET-OMat) chose its cut and starting positions, from which r²SCAN relaxed it, with its middle held. A reconstruction may have been missed.", "The values leave out spin–orbit coupling.", "The remaining notes are on the crystal's structure and ground state.", "The gap of an oxide of Zn, Cd, In or tetravalent Sn in r²SCAN is often half the real one."], "structure": {"cell": {"a": 9.479, "c": 9.016}, "sites": [["In", "18f", 0.0361, 0.2507, 0.6447], ["Te", "3a", 0, 0, 0], ["O", "18f", 0.0221, 0.2207, 0.3962], ["O", "18f", 0.0272, 0.1839, 0.8842]], "relaxed_in": "r²SCAN", "starting_structure": "a calculated one from the Materials Project", "slab": {"atoms": 114, "thickness_A": 18.0, "surface_cell": {"a": 9.48, "b": 9.48, "gamma": 60.0}}}, "values": {"surface_energy_J_per_m2": 0.84, "ionisation_energy_eV": 7.39, "electron_affinity_eV": 5.48, "ionisation_energy_hse06_eV": 8.09, "electron_affinity_hse06_eV": 5.22, "gap_at_face_eV": 1.69, "filled_surface_states_above_valence_top_eV": 0.23, "tensile_surface_stress_averaged_over_directions_N_per_m": 3.5, "outer_atoms_move_out_from_slab_middle_A": {"O": -0.12}}, "ground_state": {"method": "r²SCAN", "program": "dft", "energy_above_hull_meV_per_atom": 4, "magnetic_order": "none"}, "run_times": {"this_property": ["The learned potential PET-OMat, first guess at the structure, which DFT may not use (19 atoms): 10 s on 4 vCPUs (AMD EPYC).", "The learned potential PET-OMat, screening and relaxations of candidate slabs, 3 runs (at most 128 atoms): from 1.9 min (1 face) to 8.4 min (14 faces) on 16 vCPUs (AMD EPYC), summing to 13 min.", "r²SCAN relaxation in a fixed cell, 8 runs (cell with vacuum): from 18 s (38 atoms, 9 k-points, 6 steps) to 4.4 min (171 atoms, 8 k-points, 6 steps) on 16 vCPUs (AMD EPYC), summing to 10 min.", "r²SCAN single point, 11 runs: from 16 s (19 atoms, 190 k-points) to 2.6 min (171 atoms, 10 k-points, cell with vacuum) on 16 vCPUs (AMD EPYC), summing to 9.1 min.", "r²SCAN single point, 4 runs: from 13 s (19 atoms, 4×4×4 k-mesh) to 46 s (19 atoms, 72 k-points) on 4 vCPUs (AMD EPYC), summing to 1.8 min.", "r²SCAN single point with band energies, 4 runs (cell with vacuum): from 47 s (57 atoms, 16 k-points, bands at 20 k-points) to 6.7 min (171 atoms, 10 k-points, bands at 11 k-points) on 16 vCPUs (AMD EPYC), summing to 11 min.", "r²SCAN single point with band energies (19 atoms, 54 k-points, bands at 1 k-point): 12 s on 4 vCPUs (AMD EPYC).", "HSE06 single point with band energies (19 atoms, 54 k-points, bands at 2 k-points): 46 s on 16 vCPUs (AMD EPYC).", "HSE06 single point, 2 runs (4 k-points, cell with vacuum): 4.3 min (38 atoms) and 17 min (76 atoms) on 16 vCPUs (AMD EPYC).", "HSE06 single point (114 atoms, 3 k-points, cell with vacuum): 1.7 h on 32 vCPUs (AMD EPYC).", "Together these used 73 vCPU-hours.", "These runs were for 4 cuts of its faces together."]}}